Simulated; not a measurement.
{"formula": "La(NO3)3", "space_group": "P2_1/c", "property": "electric field gradients and quadrupole couplings", "method": {"name": "r²SCAN+rVV10", "program": "dft", "known_error": "In our tests on 74 crystals, 83 quadrupole couplings of various elements lay typically 10% from the measured ones, and within 25% four times in five, though small ones can be far off."}, "notes": ["The gradients are for atoms at rest. Vzz is the tensor's principal value of largest size. A coupling is the size of eQVzz/h, for the isotope's tabulated quadrupole moment Q (Stone, IAEA, INDC(NDS)-0833, 2021). A site's number counts its element's sites in the structure's order.", "The remaining notes are on the crystal's structure and ground state.", "The gap in r²SCAN+rVV10 is typically 20 to 30% too narrow, by our tests."], "caution": "Some of these results are doubtful; see the notes after them.", "structure": {"cell": {"a": 10.994, "b": 6.404, "c": 10.081, "beta": 93.79}, "sites": [["La", "4e", 0.2396, 0.1698, 0.2095], ["N", "4e", -0.0017, 0.12, 0.6617], ["N", "4e", 0.2943, 0.7178, 0.1904], ["N", "4e", 0.3869, 0.2105, 0.9672], ["O", "4e", 0.0406, 0.2319, 0.5739], ["O", "4e", 0.0641, 0.083, 0.7666], ["O", "4e", 0.1063, 0.5479, 0.8539], ["O", "4e", 0.2247, 0.6949, 0.6034], ["O", "4e", 0.2689, 0.2134, 0.9555], ["O", "4e", 0.3173, 0.5281, 0.1822], ["O", "4e", 0.3412, 0.6763, 0.7845], ["O", "4e", 0.4363, 0.1545, 0.0751], ["O", "4e", 0.4427, 0.2345, 0.3713]], "relaxed_in": "r²SCAN+rVV10", "starting_structure": "a guess, made by putting other elements into another crystal's structure, and relaxing or resizing it with learned potentials"}, "values": {"sites": {"La": {"Vzz_1e21_V_per_m2": -5.14, "asymmetry": 0.88, "isotope": "139La", "quadrupole_coupling_size_MHz": 25.6, "highest_NQR_line_MHz": 5.02}, "N1": {"Vzz_1e21_V_per_m2": 0.37, "asymmetry": 0.98, "isotope": "14N", "quadrupole_coupling_size_MHz": 0.182, "highest_NQR_line_MHz": 0.181}, "N2": {"Vzz_1e21_V_per_m2": 0.55, "asymmetry": 0.68, "Vzz_axis": "towards a neighbouring O", "isotope": "14N", "quadrupole_coupling_size_MHz": 0.272, "highest_NQR_line_MHz": 0.25}, "N3": {"Vzz_1e21_V_per_m2": 0.78, "asymmetry": 0.27, "Vzz_axis": "towards a neighbouring O", "isotope": "14N", "quadrupole_coupling_size_MHz": 0.387, "highest_NQR_line_MHz": 0.316}, "O1": {"Vzz_1e21_V_per_m2": 20.9, "asymmetry": 0.75, "isotope": "17O", "quadrupole_coupling_size_MHz": 13.0, "highest_NQR_line_MHz": 3.57}, "O2": {"Vzz_1e21_V_per_m2": 21.3, "asymmetry": 0.67, "isotope": "17O", "quadrupole_coupling_size_MHz": 13.2, "highest_NQR_line_MHz": 3.69}, "O3": {"Vzz_1e21_V_per_m2": 20.9, "asymmetry": 0.8, "isotope": "17O", "quadrupole_coupling_size_MHz": 12.9, "highest_NQR_line_MHz": 3.53}, "O4": {"Vzz_1e21_V_per_m2": 21.0, "asymmetry": 0.75, "isotope": "17O", "quadrupole_coupling_size_MHz": 13.0, "highest_NQR_line_MHz": 3.58}, "O5": {"Vzz_1e21_V_per_m2": 21.7, "asymmetry": 0.38, "isotope": "17O", "quadrupole_coupling_size_MHz": 13.4, "highest_NQR_line_MHz": 3.92}, "O6": {"Vzz_1e21_V_per_m2": 21.5, "asymmetry": 0.79, "isotope": "17O", "quadrupole_coupling_size_MHz": 13.3, "highest_NQR_line_MHz": 3.64}, "O7": {"Vzz_1e21_V_per_m2": 20.7, "asymmetry": 0.77, "isotope": "17O", "quadrupole_coupling_size_MHz": 12.8, "highest_NQR_line_MHz": 3.52}, "O8": {"Vzz_1e21_V_per_m2": 20.2, "asymmetry": 0.85, "isotope": "17O", "quadrupole_coupling_size_MHz": 12.5, "highest_NQR_line_MHz": 3.39}, "O9": {"Vzz_1e21_V_per_m2": 19.9, "asymmetry": 0.88, "isotope": "17O", "quadrupole_coupling_size_MHz": 12.3, "highest_NQR_line_MHz": 3.32}}}, "ground_state": {"method": "r²SCAN+rVV10", "program": "dft", "energy_above_hull_meV_per_atom": 0, "magnetic_order": "none"}, "notes_on_the_results": {"notes": ["By Löwdin's projections, N1's p orbital along the axis of Vzz holds 0.98 electrons, and the two across it 1.06 each on average; N2's p orbital along the axis of Vzz holds 0.99 electrons, and the two across it 1.06 each on average; N3's p orbital along the axis of Vzz holds 0.98 electrons, and the two across it 1.07 each on average. These counts move charge from anions to cations, so they compare only between sites with like neighbours, and to about 0.03 electron. In our tests an imbalance of under 0.2 electron followed the gradient poorly.", "Where the asymmetry is near 1, Vzz's sign and axis say little."]}, "run_times": {"this_property": ["r²SCAN+rVV10 single point with electric field gradients (52 atoms, 60 k-points): 31 s on 16 vCPUs (AMD EPYC).", "r²SCAN+rVV10 single point (52 atoms, 60 k-points): 45 s on 16 vCPUs (AMD EPYC).", "Together these used 20 vCPU-minutes."]}}